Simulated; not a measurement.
{"formula": "BaGdCuO2(BO3)", "space_group": "P4bm", "property": "relaxed structure and formation energy", "method": {"name": "r²SCAN+U (U = 3 eV on Cu)", "program": "dft", "known_error": "On oxides, oxysalts and halides of mono- and divalent Cu in our tests, each left out of the fit of its elements' energies, it missed measured formation enthalpies by 0.02 eV per atom on average. Its competing phases and elements may have used any of our builds. Put on one zero, their energies agreed within 0.13 meV per atom in nine of ten, but about one magnetic run in fifty ended in another state."}, "notes": ["A learned potential took the relaxation's first steps, and DFT finished it. No distortion of lower symmetry was looked for, except any that an order of spins or orbitals brings, so the crystal may be unstable against one.", "The hull is built from a list of measured and predicted phases of these elements, in the same method. Most of those were relaxed by a learned potential and then loosely by DFT, which in a few left the potential's cell as it was.", "The energies of the metals with a U, and of O₂, F₂ and Cl₂, each have a shift that is fitted to measured formation enthalpies.", "A label such as O1 counts that element's sites, in the structure's order.", "Our list of phases has no other structure of this formula, so none was compared.", "The relaxed crystal is itself among the listed phases, one from the Materials Project.", "In our tests on ten oxides and oxychlorides of divalent Cu, the gap in r²SCAN with a U missed measured ones by 0.4 eV on average, and was from 1.0 too narrow to 0.4 too wide.", "r²SCAN+U can choose the wrong magnetic order, or give one to a crystal that really has none."], "caution": "Some of these results are doubtful; see the notes after them.", "structure": {"cell": {"a": 5.476, "c": 7.433}, "sites": [["Ba", "2a", 0, 0, 0], ["Gd", "2a", 0, 0, 0.4922], ["Cu", "2b", 0.5, 0, 0.2751], ["B", "2b", 0.5, 0, 0.7532], ["O", "2b", 0.5, 0, 0.9395], ["O", "4c", 0.1567, 0.6567, 0.6643], ["O", "4c", 0.2526, 0.7526, 0.2926]], "relaxed_in": "r²SCAN+U (U = 3 eV on Cu)", "before_relaxation": {"source": "a calculated one from the Materials Project", "space_group": "P4bm", "cell": {"a": 5.513, "c": 7.542}, "sites": [["Ba", "2a", 0, 0, 0], ["Gd", "2a", 0, 0, 0.4961], ["Cu", "2b", 0.5, 0, 0.278], ["B", "2b", 0.5, 0, 0.7586], ["O", "2b", 0.5, 0, 0.9438], ["O", "4c", 0.1575, 0.6575, 0.6708], ["O", "4c", 0.2527, 0.7527, 0.2982]]}}, "values": {"formation_energy_eV_per_atom": -2.796, "energy_above_hull_meV_per_atom": 0, "band_gap_eV": 1.32, "gap_is_direct": false, "least_direct_gap_eV": 2.03, "density_g_per_cm3": 6.69, "volume_Å3_per_atom": 12.38, "magnetic_order": "antiferromagnetic", "kind_of_order_is_decided_in_this_method": false, "net_moment_μB_per_formula_unit": 0.0, "dimensions_of_bonding": 3, "is_polar": true, "nearest_neighbours_Å": {"B–O": 1.38, "Cu–O": 1.92, "Gd–O": 2.43, "Ba–O": 2.77}, "neighbours": {"Ba": "12 O (4 at 2.77, 4 at 2.91 and 4 at 3.24 Å) [distorted BaO₁₂ cuboctahedron]", "Gd": "8 O (4 at 2.43 and 4 at 2.44 Å)", "Cu": "5 O (2 at 1.92, 2 at 1.96 and 1 at 2.49 Å) [CuO₅ square pyramid]", "B": "3 O at 1.38 Å", "O1": "1 B at 1.38 Å, 1 Cu at 2.49 Å and 4 Ba at 2.77 Å", "O2": "1 B at 1.38 Å, 2 Gd at 2.43 Å and 2 Ba at 3.24 Å", "O3": "2 Cu at 1.92 and 1.96 Å (172° apart), 2 Gd at 2.44 Å and 2 Ba at 2.91 Å"}, "shortest_distances_of_other_pairs_Å": {"Gd–Cu": 3.18, "Ba–B": 3.3, "Ba–Cu": 3.42, "Ba–Gd": 3.66, "Ba–Ba": 3.87, "Gd–Gd": 3.87, "Cu–Cu": 3.87}, "lowest_mixture_of_other_formulas": [{"formula": "Ba3Gd(BO3)3", "space_group": "R-3", "share_of_atoms": 0.593, "formation_energy_eV_per_atom": -3.217, "structure_is_by_analogy": true}, {"formula": "CuO", "space_group": "C2/c", "share_of_atoms": 0.222, "formation_energy_eV_per_atom": -0.813, "structure_is_from": "the Materials Project"}, {"formula": "Gd2O3", "space_group": "Ia-3", "share_of_atoms": 0.185, "formation_energy_eV_per_atom": -3.81, "structure_is_from": "the Materials Project"}], "energy_above_that_mixture_meV_per_atom": -3}, "notes_on_the_results": {"notes": ["Through its 12 O, Ba shares faces with 4 Ba, 2 Gd and 4 Cu, edges with 4 B, and corners with 4 Ba and 8 Gd. Through its 8 O, Gd shares faces with 2 Ba, edges with 4 Gd and 4 Cu, and corners with 8 Ba and 4 B. Through its 5 O, Cu shares faces with 4 Ba, edges with 4 Gd, and corners with 4 Cu (Cu–O–Cu 172°) and 1 B. Through its 3 O, B shares edges with 4 Ba, and corners with 4 Gd and 1 Cu.", "The formation energy is relative to bcc Ba, ferromagnetic hcp Gd, Cu's fitted energy, α-rhombohedral B and O₂'s fitted energy.", "The magnetic order is undecided, since the lowest states are too close to rank with confidence.", "Occupations of the d shells' natural orbitals, out of 1 for each spin, with U = 3 eV on Cu: Cu, majority 1.00 × 3, 0.98, 0.97 and minority 1.00 × 3, 0.98, 0.42.", "The electrons with a U may settle in several states, and this is the lowest that a search found in this cell.", "The band gap is indirect, from X to M. The least direct gap lies at A."]}, "run_times": {"relaxation_and_ground_state": ["r²SCAN+U single point, 11 runs (18 atoms, spin-polarised): from 21 s (36 k-points, light settings) to 97 s (144 k-points, light settings) on 4 vCPUs (Intel Xeon), summing to 11 min.", "r²SCAN+U single point, 13 runs (spin-polarised): from 17 s (18 atoms, 108 k-points, light settings) to 3.0 min (18 atoms, 392 k-points) on 16 vCPUs (Intel Xeon), summing to 13 min.", "r²SCAN+U search for the lowest filling of the orbitals, 2 runs (18 atoms, 18 k-points, spin-polarised, light settings): 50 s to 8.9 min each on 4 vCPUs (Intel Xeon).", "r²SCAN+U relaxation, 2 runs (18 atoms, spin-polarised): 46 s (245 k-points, 7 steps) and 4.5 min (392 k-points, 6 steps) on 16 vCPUs (Intel Xeon).", "r²SCAN+U single point with band energies, 2 runs (18 atoms, 245 k-points, spin-polarised): 68 s (bands at 20 k-points) and 72 s (bands at 89 k-points) on 16 vCPUs (Intel Xeon).", "Together these used 6.8 vCPU-hours."]}}